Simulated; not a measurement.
{"formula": "Ca4Ag2In", "space_group": "P6_3/mmc", "property": "orbital make-up of the electronic states", "method": {"name": "r²SCAN, with Löwdin's projections of the states", "program": "our DFT code", "known_error": "In our tests on 61 crystals, our DFT code and VASP agreed within 0.05 eV on a centre and 1 point on a share nine times in ten, but another choice of orbitals often changes a share by 10 to 60% of itself, and typically moves a centre by 0.1 eV, or by 0.3 for an early metal's d and 0.7 for a metal's p."}, "notes": ["Our DFT code projects the states on free atoms' orbitals, made orthogonal by Löwdin's method, and our own script averages over energy, so counts and shares are approximate.", "A shell's centre is the mean energy of the middle 80% of its filled states, over all its element's atoms, and its marks are the means around their 10% and 90% points. Its count includes its share of the bonds, so a formally empty shell has one too.", "Energies are from the Fermi level, and states are counted down to −12 eV, or −17 for In 5s and In 5p. A shell may have gaps between its marks, so its centre is a mean and needn't be a level. Weight in a distant band can pull a mark far out, and the centre too.", "Densities of states are of both spins, and are converged to about 5%, except beside narrow peaks and in dips. Those at the Fermi level are averaged over about 0.1 eV, so beside a steep edge they take in its tail.", "The rest of the states lies in shells that aren't named, such as most elements' outer s, or in no orbital, as between the atoms. Most metals' empty p shells aren't projected on, so their neighbours' counts and shares take in part of that weight.", "The empty d shell of Ca is projected on for the shares, and not for the counts.", "The d shell of Ca is wide enough to take in part of the neighbours' states, so its weight at the Fermi level can be too high.", "These states are calculated without spin–orbit coupling, which would split In 5p."], "values": {"filled_shells": {"Ag 4d": {"electrons_per_atom": 9.9, "centre_eV": -5.1, "lower_mark_eV": -5.3, "upper_mark_eV": -4.8}, "In 5s": {"electrons_per_atom": 1.6, "centre_eV": -5.21, "lower_mark_eV": -6.0, "upper_mark_eV": -3.0}, "In 5p": {"electrons_per_atom": 3.7, "centre_eV": -1.12, "lower_mark_eV": -2.6, "upper_mark_eV": -0.4}}, "states_at_the_fermi_level_per_eV_per_atom": 0.68, "mean_states_per_eV_per_atom_in_ranges_from_the_fermi_level": {"−1.5 to 0 eV": 0.52, "−0.3 to 0 eV": 0.4, "0 to 0.3 eV": 0.76, "0 to 1.5 eV": 0.61}, "shares_at_the_fermi_level_percent": {"Ca 3d": 52, "In 5p": 12, "Ag 4d": 1, "In 5s": 1, "the rest": 35}, "states_at_the_fermi_level_per_eV_per_atom_of_its_element": {"Ca 3d": 0.62, "Ag 4d": 0.026, "In 5s": 0.034, "In 5p": 0.55}}, "structure": {"cell": {"a": 5.4, "c": 15.745}, "sites": [["Ca", "2a", 0, 0, 0], ["Ca", "2c", "1/3", "2/3", 0.25], ["Ca", "4f", "1/3", "2/3", 0.635], ["Ag", "4f", "1/3", "2/3", 0.0533], ["In", "2b", 0, 0, 0.25]], "relaxed_in": "r²SCAN", "starting_structure": "a calculated one from the Alexandria database"}, "ground_state": {"method": "r²SCAN", "program": "our DFT code", "energy_above_hull_meV_per_atom": 62, "magnetic_order": "none"}, "notes_on_the_results": {"notes": ["Within 1.5 eV of the Fermi level the density of states, per eV and atom and averaged over about 0.1 eV, is highest (1.16) at the upper end of that range. Within 1.5 eV of the Fermi level it is lowest (0.28) at −0.25 eV."]}, "run_times": {"this_property": ["Our DFT code, r²SCAN single point with density of states, 2 runs (14 atoms, 192 k-points, 980-point k-mesh for the density of states): 19 to 33 s each on 16 vCPUs.", "Of these, the runs added for the analysis of the shells (methods run: r²SCAN) used 5.1 vCPU-minutes.", "Of these, the runs added for the analysis of the Fermi level (methods run: r²SCAN) used 8.8 vCPU-minutes.", "A calculation may also rest on runs that weren't added for it."]}}